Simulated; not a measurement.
{"formula": "LaGdZn2As2O2", "space_group": "P4mm", "property": "effective masses", "method": {"name": "r²SCAN without spin–orbit coupling or phonons, as the bare bands' conductivity masses, averaged over each edge's carriers at 300 K", "program": "The DFT code and BoltzTraP2 26.3.1", "known_error": "We have no test on magnets, whose masses depend strongly on the functional."}, "notes": ["A carrier's mass is the harmonic mean over directions.", "The distance to the next band is the least at one k-point, among the states within 0.1 eV of the edge.", "Spin–orbit coupling on its heavy atoms can change the masses markedly.", "The moments are held in their order, which a real crystal may have lost at 300 K. Another order, even of nearly the same energy, can halve or double a heavy mass.", "The remaining notes are on the crystal's structure and ground state.", "r²SCAN can choose the wrong magnetic order, or give one to a crystal that really has none."], "structure": {"cell": {"a": 4.029, "c": 9.021}, "sites": [["La", "1a", 0, 0, 0], ["Gd", "1b", 0.5, 0.5, 0.2599], ["Zn", "2c", 0.5, 0, 0.6297], ["As", "1a", 0, 0, 0.457], ["As", "1b", 0.5, 0.5, 0.8033], ["O", "2c", 0.5, 0, 0.1397]], "relaxed_in": "r²SCAN", "starting_structure": "a calculated one from the Open Quantum Materials Database"}, "values": {"electron_mass_mₑ": 0.27, "electron_masses_by_direction_mₑ": {"in the ab plane": 0.2, "along c": 1.3}, "electron_density_of_states_mass_mₑ": 0.35, "effective_density_of_conduction_states_at_300_K_per_cm3": 5.2e+18, "distance_to_the_next_conduction_band_of_its_spin_eV": 0.33, "hole_mass_mₑ": 0.42, "hole_masses_by_direction_mₑ": {"in the ab plane": 0.3, "along c": 1.9}, "hole_density_of_states_mass_mₑ": 1.8, "effective_density_of_valence_states_at_300_K_per_cm3": 5.9e+19, "distance_to_the_next_valence_band_of_its_spin_eV": 0.0}, "ground_state": {"method": "r²SCAN", "program": "dft", "energy_above_hull_meV_per_atom": 6, "magnetic_order": "antiferromagnetic"}, "notes_on_the_results": {"notes": ["Two bands of one spin meet at the valence top, to within 5 meV.", "The magnetic cell is twice as large as the crystal's primitive cell. That folds the bands, so the next band can be the same one, brought from another wavevector.", "The remaining notes are on the crystal's structure and ground state.", "At its size, the gap in r²SCAN is typically 20 to 40% too narrow, by our tests, and can be under half the real one."]}, "run_times": {"this_property": ["r²SCAN single point with band energies, 6 runs (16 atoms, 128 k-points, spin-polarised): from 13 s (bands at 30 k-points) to 80 s (bands at 320 k-points) on 16 vCPUs (AMD EPYC), summing to 5.4 min.", "r²SCAN single point with band energies (16 atoms, 128 k-points, bands at 1 k-point, spin-polarised): 20 s on 4 vCPUs (AMD EPYC).", "BoltzTraP2, band interpolation and Boltzmann transport (16 atoms, 10 bands, 626 irreducible k-points): 13 s on 4 vCPUs (AMD EPYC).", "Together these used 88 vCPU-minutes."]}}